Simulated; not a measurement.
{"formula": "Ba2CaCu3O6", "space_group": "P4/mmm", "property": "magnetic moments under pressure", "method": {"name": "r²SCAN, from cells of slightly less and more volume with the shape and atoms relaxed, at 0 K", "program": "dft", "known_error": "In our tests of r²SCAN on three strongly magnetic metals, the net moment's fall with pressure was within 12% of the measured one in two of them, but three times too small in YFe₂, and in 29 crystals whose d ln m/d ln V was 1 or more, another meta-GGA found no magnetic order in half, and typically differed by a factor of two in the rest."}, "notes": ["The remaining notes are on the crystal's structure and ground state.", "Without a U, r²SCAN can turn an insulating oxide or halide with moments into a metal.", "r²SCAN can give a metal moments that are too large, or that the real one lacks, and can choose the wrong order."], "caution": "The crystal's structure or ground state is in some doubt; see the notes after the results.", "structure": {"cell": {"a": 3.82, "c": 12.145}, "sites": [["Ba", "2g", 0, 0, 0.2959], ["Ca", "1a", 0, 0, 0], ["Cu", "1d", 0.5, 0.5, 0.5], ["Cu", "2h", 0.5, 0.5, 0.1281], ["O", "2h", 0.5, 0.5, 0.3553], ["O", "4i", 0, 0.5, 0.1274]], "relaxed_in": "r²SCAN", "starting_structure": "a calculated one, made by putting other elements into a structure from the Materials Project or the Crystallography Open Database and relaxing it with the learned potential PET-OMat"}, "values": {"log_moment_slope_with_log_volume": 3.95, "hydrostatic_bulk_modulus_GPa": 84.9}, "ground_state": {"method": "r²SCAN", "program": "dft", "energy_above_hull_meV_per_atom": 26, "magnetic_order": "antiferromagnetic", "kind_of_order_is_decided_in_this_method": false}, "notes_on_the_results": {"notes": ["With 2% less and more volume (steps of 0.02 in ln V), and the shape and atoms relaxed, in the same magnetic order, the pressure changes by +1.77 and −1.63 GPa, which is a bulk modulus of 84.9 GPa. Each 1% of volume changes a by 0.23% and c by 0.54%.", "The integral of the spin density's size, which is 0.11 μB per atom, changes by −7.77% when squeezed and by +8.02% when stretched, so d ln m/d ln V is 3.95.", "The remaining notes are on the crystal's structure and ground state.", "The magnetic order is undecided, since the lowest states are too close to rank with confidence."]}, "run_times": {"this_property": ["r²SCAN relaxation in a fixed cell, 5 runs (24 atoms, 243 k-points, spin-polarised): from 23 s (1 step) to 49 s (5 steps) on 16 vCPUs, summing to 2.9 min."]}}